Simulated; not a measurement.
{"formula": "CsNaAu", "space_group": "I4/mmm", "property": "Bader charges", "method": {"name": "r²SCAN, with Bader's analysis of the density", "program": "our DFT code", "known_error": "In our tests on over 100 crystals, our DFT code's and VASP's mean charges of an element differed by 0.01 e in the median, and by about 0.3 e at most, in perchlorates, where our DFT code's match a calculation with all the electrons."}, "notes": ["A Bader charge is not an oxidation state: in a salt it's usually smaller, and in an alloy it also counts how the atoms share the space.", "Our own script averages the atoms' charges, and gives any maximum of the density on a bond between two like atoms of a non-metal or metalloid to those atoms.", "Electrons between the atoms, as in an electride, count as an atom's unless the density has a maximum there.", "The values leave out spin–orbit coupling."], "structure": {"cell": {"a": 5.272, "c": 16.39}, "sites": [["Cs", "4e", 0, 0, 0.1838], ["Na", "4c", 0, 0.5, 0], ["Au", "4e", 0, 0, 0.4124]], "relaxed_in": "r²SCAN", "starting_structure": "a calculated one from the Alexandria database"}, "values": {"mean_charges_e": {"Cs": 0.63, "Na": 0.7, "Au": -1.34}, "mean_basin_volumes_Å3": {"Cs": 46.5, "Na": 13.5, "Au": 53.9}}, "ground_state": {"method": "r²SCAN", "program": "our DFT code", "energy_above_hull_meV_per_atom": 15, "magnetic_order": "none"}, "run_times": {"this_property": ["Our DFT code, r²SCAN single point with Bader charges (6 atoms, 392 k-points): 8 s on 4 vCPUs (AMD EPYC)."]}}